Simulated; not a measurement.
{"formula": "VOCl", "space_group": "Pmmn", "property": "a calculation that gave no result", "of": "relaxed structure and ground state", "method": {"name": "AM05", "program": "VASP 6.6.1", "in_general": "The crystal is relaxed with density functional theory in VASP, a plane-wave PAW code, using AM05, a GGA functional, with spin. DFT starts from a learned potential's guess (PET-MAD or PET-OMat) where that lies near the starting structure, and from the starting structure too where the guess goes far. A few collinear magnetic orders are tried wherever a moment survives, and the relaxation keeps the starting symmetry unless such an order lowers it. All this is at 0 K, for perfectly ordered crystals, without zero-point energy, spin–orbit coupling, a Hubbard U or long-range dispersion forces. VASP gives the energies, forces and stresses, and our own optimiser moves the atoms and the cell, with the stress corrected for the finite cutoff."}, "notes": ["Its times may leave out other runs that it had begun."], "structure": {"relaxed_in": null, "starting_structure": "a measured one from the Crystallography Open Database", "before_relaxation": {"space_group": "Pmmn", "origin_choice": 2, "cell": {"a": 3.3, "b": 3.78, "c": 7.91}, "sites": [["V", "2a", 0.25, 0.25, 0.1148], ["O", "2b", 0.25, 0.75, 0.0458], ["Cl", "2b", 0.25, 0.75, 0.6721]]}}, "notes_on_the_results": {"notes": ["The electrons did not reach self-consistency."]}, "run_times": {"this_calculation": ["VASP, AM05 single point, 2 runs (6 atoms, spin-polarised, light settings): 33 s (48 k-points) and 9.1 min (40 k-points) on 16 vCPUs (AMD EPYC).", "The learned potential PET-OMat, finite-difference Hessian to precondition DFT's relaxation, 4 runs (6 atoms): 8 to 9 s each on 4 vCPUs (AMD EPYC), summing to 35 s.", "VASP, AM05 relaxation, 2 runs (6 atoms, spin-polarised): 21 min (80 k-points, 11 steps) and 78 min (168 k-points, 16 steps) on 16 vCPUs (AMD EPYC).", "VASP, AM05 relaxation, with its SCF unconverged, 4 runs (6 atoms, spin-polarised): from 25 min (72 k-points) to 70 min (144 k-points) on 16 vCPUs, summing to 3.0 h.", "VASP, check of an input that wasn't run, unfinished, 2 runs: 2 s each on 16 vCPUs (AMD EPYC).", "Together these used 77 vCPU-hours."]}}